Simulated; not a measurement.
{"film": "amorphous In–Ga–Zn oxide (In:Ga:Zn = 2:1:2)", "defect": "an oxygen vacancy", "method": "Plane-wave PAW DFT in VASP 6.6.1, with the potentials In_d, Ga_d_GW, Zn, O and H, at 450 eV, in a periodic amorphous cell of about 72 metal atoms, made self-consistent at the one k-point (¼, ¼, ¼). Each run begins with a rough one in PBEsol, which in a charged cell gives a BRMIX warning, as it starts from neutral atoms. Every run is a single point at a structure that r²SCAN relaxed in our DFT code, in a cell that a learned potential had quenched. A defect's structure is a minimum from a search about one site. It needn't be the lowest there, nor its charge the stable one. The cell has one defect for about 100 O, and a uniform background cancels any charge. Its O are matched to the perfect film's by the least movement, which also names any vacant site, and a distance from the defect is from the nearest of that site and its H. r²SCAN and LAK are meta-GGAs, and HSE06 is a screened hybrid. A shift is a core electron's binding energy, as XPS sees it, less its element's mean in the perfect cell. An initial-state shift has no hole, and is that of the depth of r²SCAN's 1s level, for the metals too. A shift with the hole comes from the cost in total energy of taking an electron from one atom's O 1s, In 3d, Ga 2p or Zn 2p shell and out of the cell, while the valence electrons relax, without spin, and the atoms and the other core electrons are held. That cost less the 1s level's depth is set against its mean over eight O, or two atoms of that metal, drawn at random from the perfect cell, and the difference is added to the initial-state shift. A defect's cell is aligned with the perfect one on the levels of the half of the atoms that lie furthest from the defect. The atoms described are any hydroxyl's O, the nearest metal to any H on metal and, where electrons are trapped, the nearby metal or pair of metals whose spheres gain most s electrons in r²SCAN. Beside an H, those must also match the metals that hold the electrons in our DFT code. If that leaves no O or no metal, the most changed one is added, which is that within 4 Å whose 1s level the defect moves most, up or down. In, Ga and Zn count as bonded to O within 2.65, 2.35 and 2.5 Å, and to H within 2.45, 2.2 and 2.25, and H to O within 1.3.", "film's_making": "The film is modelled by 7 cubic, periodic and stoichiometric cells of 161 atoms, with no surface and no hydrogen of their own. A learned potential cooled each from a melt, at 10 K/ps from 1,900 to 700 K, at no pressure. 1 more of this film's cells was dropped for beginning to crystallise. r²SCAN relaxed the cells to zero pressure, though a cube keeps a shear stress of about 1 GPa, and aged them: it put a vacancy (neutral, and +2) or a proton at each O, or a hydride beside each metal atom, relaxed, undid that and relaxed again, and kept any form that was over 0.04 eV lower with no O–O or metal–metal bond. A wider search can still find lower ones. A sputtered or ALD film isn't made so, and its structure may differ.", "known_errors": "An initial-state shift can have the wrong sign beside a defect: in our first 450 or so defects, r²SCAN's hole added 0.4 to 1.0 eV at a hydroxyl, and took 0.3 to 1.0 eV from a metal with trapped electrons, 0.2 ± 0.1 from a hydride's metal and 0.1 ± 0.2 from an O beside a vacancy. Beside a charged defect that was alone, with no free carriers, the shifts would be roughly 0.2 eV higher for each positive charge and lower for each negative one, which can be 100% of them, and that isn't added. The few drawn atoms leave the zero of the shifts with a hole unsure by about 0.04 eV, or 8% of a shift of 0.5 eV. In five defects' cells, a cutoff of 600 eV or four k-points moved r²SCAN's shifts by at most 0.01 eV, or 2% of their mean size. Between gases, such shifts were within about 5% of those of PySCF with all electrons, though each metal had only two or three gases. No larger cell was tried, and no second code has repeated a film.", "lab_check": "Against hydroxyls' measured O 1s shifts in eight crystalline hydroxides and oxyhydroxides, r²SCAN's were 14% (0.16 eV) off on average, mostly too small, which passes our bar of 25%. LAK's and HSE06's were 12% off. In amorphous InGaZnO₄, ZnGa₂O₄ and ZnAl₂O₄, seven separations of O 1s from a metal's line, less the same in that metal's own oxide, were 92% (0.23 eV) off in r²SCAN, which misses that bar, though the sources themselves scatter by 0.1 to 0.3 eV. The shifts of metal–metal bonds in GaSe and InSe had the right sign and were 33% too small, but are too few for a test. No shift at a vacancy or a hydride was checked.", "series": "XPS shifts: oxygen vacancies in amorphous In–Ga–Zn oxide (In:Ga:Zn = 2:1:2)", "cell": {"name": "cell 6, site 137", "atoms_with_no_defect": "In28 Ga14 Zn28 O91", "side_Å": 12.82, "film's_density_g/cm³": 6.03}, "charge": "0", "metals_about_the_vacant_site_in_the_perfect_film": "In2Ga2", "atoms_within_4_Å_of_the_defect_or_described_below,_by_their_numbers_in_this_cell,_xyz_in_Å": "the vacant site: 0.00 0.00 0.00; In 13: 1.85 -0.43 0.10; Ga 32: -1.51 -1.47 -0.02; Ga 38: -0.19 0.31 2.18; O 127: -1.14 -1.23 1.77; In 23: -1.34 1.96 -0.60; O 92: -1.11 -1.17 -1.90; O 88: -1.03 1.87 1.55; O 86: -2.66 0.17 -0.26; O 124: 1.64 0.45 2.32; Zn 64: 0.65 -0.69 -2.72; O 108: 2.25 -1.12 -1.87; O 104: 0.32 3.22 -0.79; O 114: 3.23 1.21 -0.04; O 139: -1.64 1.52 -2.69; O 133: 2.78 -2.16 0.87; O 155: -2.37 -3.07 -0.33; In 19: -3.07 -0.11 -2.44; Zn 62: 0.34 3.34 2.05; In 26: 2.45 3.03 -0.72", "about_this_form": ["In r²SCAN this form's highest filled level lies over the conduction edge or within 0.3 eV of it, so in a larger cell the band may take its electrons."], "atoms": [{"line": "O 1s of atom 127", "is": "the most changed O within 4 Å", "neighbours_(and_how_many_O_each_metal_has)": "Ga at 1.85 Å (4 O), Ga at 1.85 Å (4 O), In at 2.31 Å (5 O)", "from_the_defect_Å": 2.44, "in_the_perfect_film": "Ga at 1.89 Å (5 O), Ga at 1.92 Å (5 O), In at 2.17 Å (5 O)", "moved_from_there_Å": 0.3, "initial-state_shift_in_r²SCAN_eV": 0.43, "of_which_the_change_from_the_perfect_film_eV": 0.56, "shift_with_the_hole_eV": {"r²SCAN": 0.24, "LAK": 0.21, "HSE06": 0.22}}, {"line": "In 3d of atom 13", "is": "a metal with a share of the trapped electrons", "neighbours": "O at 2.11, 2.13, 2.14 and 2.39 Å; nearest metal Ga at 3.00 Å", "from_the_defect_Å": 1.9, "in_the_perfect_film": "O at 2.08, 2.08, 2.09, 2.15 and 2.25 Å; nearest metal Ga at 3.06 Å", "moved_from_there_Å": 0.26, "s_electrons_gained_in_r²SCAN": 0.12, "initial-state_shift_in_r²SCAN_eV": -0.01, "of_which_the_change_from_the_perfect_film_eV": 0.21, "shift_with_the_hole_eV": {"r²SCAN": -0.9, "LAK": -0.95, "HSE06": -1.06}}], "other_atoms_within_4_Å": {"columns": "the atom (and its neighbours), its distance from the defect in Å, its initial-state shift in r²SCAN, and the change in that from the perfect film, in eV", "rows": ["Ga 32 (4 O, was 5 O) 2.10 0.76 0.36", "Ga 38 (4 O, was 5 O) 2.21 0.36 0.29", "In 23 (5 O, was 6 O) 2.45 0.70 0.28", "O 92 (InGaZn2) 2.49 0.70 0.41", "O 88 (In2GaZn) 2.64 0.98 0.30", "O 86 (In3Ga) 2.68 0.97 0.23", "O 124 (InGaZn2) 2.87 0.00 0.11", "Zn 64 (4 O) 2.88 0.45 0.09", "O 108 (In2Zn) 3.13 -0.23 -0.01", "O 104 (In3) 3.33 0.12 0.08", "O 114 (In3Zn) 3.45 -0.34 -0.09", "O 139 (In3Zn) 3.50 0.33 0.10", "O 133 (In2Zn, was In3Zn) 3.62 -0.50 -0.05", "O 155 (InGaZn) 3.89 0.07 0.12", "In 19 (6 O) 3.92 0.24 0.24", "Zn 62 (4 O) 3.93 0.40 0.07", "In 26 (5 O) 3.96 0.03 0.00"]}, "initial-state_shifts_in_r²SCAN_of_the_cell's_90_O": {"mean_change_from_the_perfect_film_of_the_11_within_4_Å_eV": 0.16, "greatest_eV": {"here": 0.98, "at_the_same_sites_in_the_perfect_film": 0.73}, "number_over_+0.8_eV": {"here": 2, "at_the_same_sites_in_the_perfect_film": 0}}, "mean_seconds_for_one_hole_on_16_vCPUs,_with_the_last_two_starting_from_r²SCAN's_orbitals": {"the start in PBEsol": 204, "r²SCAN": 342, "LAK": 428, "HSE06": 2184}, "run_times": ["r²SCAN ground state, with core levels and field gradients, in VASP, 2 runs (160 to 161 atoms): 481 to 658 s each on 16 vCPUs (AMD EPYC, Intel Xeon).", "single points with a core hole in r²SCAN, then LAK, then HSE06, in VASP, 2 runs (160 atoms): 2,817 to 3,504 s each on 16 vCPUs (AMD EPYC, Intel Xeon).", "LAK ground state, with core levels and field gradients, in VASP (160 atoms): 661 s on 16 vCPUs (AMD EPYC).", "HSE06 ground state, with core levels and field gradients, in VASP (160 atoms): 1,858 s on 16 vCPUs (Intel Xeon)."]}